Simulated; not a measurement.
{"formula": "GaV3O9", "space_group": "C2/c", "property": "spin–orbit splittings at the band edges", "method": {"name": "r²SCAN with spin–orbit coupling", "program": "dft", "known_error": "In our tests on 11 semiconductors with no atom heavier than tellurium, r²SCAN's split-off energies were typically 5% under the measured ones (in Carrier and Wei, arXiv:cond-mat/0403409), while its gaps are usually too narrow, and its spin splittings have had only one test against measurement (Sakano et al., arXiv:1205.3005)."}, "notes": ["The bands, and so the gap, were made self-consistent with spin–orbit coupling, with no atom moved.", "The crystal has an inversion, which with time reversal keeps every level twofold, so no band's spins are split.", "Coordinates of k are in the reciprocal axes of the conventional cell.", "The remaining notes are on the crystal's structure and ground state.", "In our tests on thirteen oxides of pentavalent V, the gap in r²SCAN was from 13% narrower than the measured one to 30% wider, and more often wider."], "structure": {"cell": {"a": 13.937, "b": 6.938, "c": 9.948, "beta": 125.86}, "sites": [["Ga", "4c", 0.25, 0.25, 0], ["V", "4e", 0, 0.4815, 0.25], ["V", "8f", 0.1228, 0.1033, 0.1814], ["O", "4a", 0, 0, 0], ["O", "8f", 0.0732, 0.3318, 0.1949], ["O", "8f", 0.1007, 0.3823, 0.9082], ["O", "8f", 0.1645, 0.0321, 0.8443], ["O", "8f", 0.2334, 0.1286, 0.1637]], "relaxed_in": "r²SCAN", "starting_structure": "a calculated one from the Alexandria database"}, "values": {"r²SCAN_gap_without_the_coupling_eV": 2.81, "r²SCAN_gap_with_the_coupling_eV": 2.81, "valence_top_at": "Γ", "conduction_bottom_at": "near k = (0.96, 0.21, 0)", "valence_spin_splitting_meV": 0, "valence_spin_splitting_coefficient_α_eV_Å": 0, "conduction_spin_splitting_meV": 0, "conduction_spin_splitting_coefficient_α_eV_Å": 0}, "ground_state": {"method": "r²SCAN", "program": "dft", "energy_above_hull_meV_per_atom": 4, "magnetic_order": "none"}, "notes_on_the_results": {"notes": ["Without the coupling, neither edge is a threefold level that lies clear of the other bands, so no split-off energy is given."]}, "run_times": {"this_property": ["r²SCAN+SOC single point with band energies (26 atoms, 30 k-points, with a search for the band edges over many further k-points): 33 s on 16 vCPUs (AMD EPYC)."]}}